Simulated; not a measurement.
{"formula": "CaCrGe2O6", "space_group": "P2_1/c", "property": "electric field gradients and quadrupole couplings", "method": {"name": "r²SCAN+U (U = 1 eV on Cr)", "program": "dft", "known_error": "In our tests on 74 crystals, none a known magnet or with a U, 83 quadrupole couplings lay typically 10% from the measured ones, but small ones can be far off, and in four salts with nearly degenerate d orbitals Fe's Mössbauer splittings were mostly 1.6 to 3 times too large."}, "notes": ["The gradients are for atoms at rest. Vzz is the tensor's principal value of largest size. A coupling is the size of eQVzz/h, for the isotope's tabulated quadrupole moment Q (Stone, IAEA, INDC(NDS)-0833, 2021). A site's number counts its element's sites in the structure's order.", "The gradients are those of the magnetic state, whose order, uneven filling of the orbitals or slight distortion can give a site a gradient or an asymmetry that the structure's symmetry forbids. Where it makes a site's atoms differ, the largest is given. An NQR line leaves out the hyperfine field of that order, which would split it.", "The remaining notes are on the crystal's structure and ground state.", "In our tests on oxides, the gap in r²SCAN with a U missed measured ones by 0.5 eV on average, and was about as often too wide as too narrow.", "r²SCAN+U can choose the wrong magnetic order, or give one to a crystal that really has none."], "caution": "Some of these results are doubtful; see the notes after them.", "structure": {"cell": {"a": 10.253, "b": 9.303, "c": 5.219, "beta": 104.4}, "sites": [["Ca", "4e", 0.2152, 0.0502, 0.192], ["Cr", "4e", 0.2717, 0.6603, 0.249], ["Ge", "4e", 0.0092, 0.1481, 0.5989], ["Ge", "4e", 0.4491, 0.1508, 0.7906], ["O", "4e", 0.0631, 0.5231, 0.2371], ["O", "4e", 0.0993, 0.2513, 0.4099], ["O", "4e", 0.1574, 0.6773, 0.8733], ["O", "4e", 0.3473, 0.018, 0.6226], ["O", "4e", 0.3773, 0.6306, 0.6256], ["O", "4e", 0.3987, 0.1926, 0.088]], "relaxed_in": "r²SCAN+U (U = 1 eV on Cr)", "starting_structure": "a calculated one from the Materials Project"}, "values": {"sites": {"Ca": {"Vzz_1e21_V_per_m2": -3.42, "asymmetry": 0.27, "isotope": "43Ca", "quadrupole_coupling_size_MHz": 3.38, "highest_NQR_line_MHz": 0.718}, "Cr": {"Vzz_1e21_V_per_m2": -2.66, "asymmetry": 0.18, "isotope": "53Cr", "quadrupole_coupling_size_MHz": 9.65, "highest_NQR_line_MHz": 4.85}, "Ge1": {"Vzz_1e21_V_per_m2": 9.62, "asymmetry": 0.3, "isotope": "73Ge", "quadrupole_coupling_size_MHz": 45.6, "highest_NQR_line_MHz": 7.55}, "Ge2": {"Vzz_1e21_V_per_m2": -10.6, "asymmetry": 0.53, "isotope": "73Ge", "quadrupole_coupling_size_MHz": 50.3, "highest_NQR_line_MHz": 8.2}, "O1": {"Vzz_1e21_V_per_m2": 7.53, "asymmetry": 0.62, "Vzz_axis": "at 14° to its shortest bond (to Ge)", "isotope": "17O", "quadrupole_coupling_size_MHz": 4.66, "highest_NQR_line_MHz": 1.31}, "O2": {"Vzz_1e21_V_per_m2": 9.7, "asymmetry": 0.71, "Vzz_axis": "at 19° to its shortest bond (to Ge)", "isotope": "17O", "quadrupole_coupling_size_MHz": 6.01, "highest_NQR_line_MHz": 1.67}, "O3": {"Vzz_1e21_V_per_m2": 8.8, "asymmetry": 0.22, "Vzz_axis": "towards a neighbouring Ge", "isotope": "17O", "quadrupole_coupling_size_MHz": 5.45, "highest_NQR_line_MHz": 1.62}, "O4": {"Vzz_1e21_V_per_m2": 9.93, "asymmetry": 0.3, "Vzz_axis": "towards a neighbouring Ge", "isotope": "17O", "quadrupole_coupling_size_MHz": 6.14, "highest_NQR_line_MHz": 1.81}, "O5": {"Vzz_1e21_V_per_m2": 9.8, "asymmetry": 0.1, "Vzz_axis": "towards a neighbouring Ge", "isotope": "17O", "quadrupole_coupling_size_MHz": 6.06, "highest_NQR_line_MHz": 1.82}, "O6": {"Vzz_1e21_V_per_m2": 10.4, "asymmetry": 0.83, "Vzz_axis": "at 27° to its shortest bond (to Ge)", "isotope": "17O", "quadrupole_coupling_size_MHz": 6.46, "highest_NQR_line_MHz": 1.76}}}, "ground_state": {"method": "r²SCAN+U", "program": "dft", "energy_above_hull_meV_per_atom": 133, "magnetic_order": "antiferromagnetic"}, "notes_on_the_results": {"notes": ["By Löwdin's projections, O4's p orbital along the axis of Vzz holds 1.54 electrons, and the two across it 1.78 each on average; O5's p orbital along the axis of Vzz holds 1.54 electrons, and the two across it 1.78 each on average; O6's p orbital along the axis of Vzz holds 1.52 electrons, and the two across it 1.78 each on average. These counts move charge from anions to cations, so they compare only between sites with like neighbours, and to about 0.03 electron. In our tests such counts followed large changes of a gradient, but not always those of about 10%.", "Where the asymmetry is near 1, Vzz's sign and axis say little.", "The remaining notes are on the crystal's structure and ground state.", "The electrons with a U may settle in several states, and this is the lowest that a search found in this cell."]}, "run_times": {"this_property": ["r²SCAN+U single point with electric field gradients (40 atoms, 72 k-points, spin-polarised): 2.5 min on 16 vCPUs (Intel Xeon).", "r²SCAN+U single point (40 atoms, 72 k-points, spin-polarised): 3.4 min on 16 vCPUs (Intel Xeon).", "Together these used 93 vCPU-minutes."]}}